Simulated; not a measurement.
{"formula": "LaCoRhGe2", "space_group": "I-4m2", "property": "magnetic moments under pressure", "method": {"name": "r²SCAN, from cells of slightly less and more volume with the shape and atoms relaxed, at 0 K", "program": "dft", "known_error": "In our tests of r²SCAN on three strongly magnetic metals, the net moment's fall with pressure was within 12% of the measured one in two of them, but three times too small in YFe₂, and in 29 crystals whose d ln m/d ln V was 1 or more, another meta-GGA found no magnetic order in half, and typically differed by a factor of two in the rest."}, "notes": ["The remaining notes are on the crystal's structure and ground state.", "r²SCAN puts the magnetic metals Cr, Fe and Co too low in energy beside many of their compounds, so one that has been made can seem unstable, most of all where that element is among its competing phases.", "r²SCAN can give a metal moments that are too large, or that the real one lacks, and can choose the wrong order."], "values": {"log_moment_slope_with_log_volume": 1.7, "hydrostatic_bulk_modulus_GPa": 111}, "structure": {"cell": {"a": 4.222, "c": 10.215}, "sites": [["La", "2a", 0, 0, 0], ["Co", "2c", 0, 0.5, 0.25], ["Rh", "2d", 0, 0.5, 0.75], ["Ge", "4e", 0, 0, 0.3661]], "relaxed_in": "r²SCAN", "starting_structure": "a calculated one from the Alexandria database"}, "ground_state": {"method": "r²SCAN", "program": "dft", "energy_above_hull_meV_per_atom": 13, "magnetic_order": "antiferromagnetic"}, "notes_on_the_results": {"notes": ["With 2% less and more volume (steps of 0.02 in ln V), and the shape and atoms relaxed, in the same magnetic order, the pressure changes by +2.33 and −2.10 GPa, which is a bulk modulus of 111 GPa. Each 1% of volume changes a by 0.30% and c by 0.40%.", "The integral of the spin density's size, which is 0.36 μB per atom, changes by −3.50% when squeezed and by +3.29% when stretched, so d ln m/d ln V is 1.70."]}, "run_times": {"this_property": ["r²SCAN relaxation in a fixed cell, 8 runs (10 atoms, 576 k-points, spin-polarised): from 21 s (1 step) to 42 s (3 steps) on 16 vCPUs (AMD EPYC), summing to 4.5 min."]}}